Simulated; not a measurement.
{"formula": "Ba3BiZr2O9", "space_group": "P-3m1", "property": "relaxed structure and formation energy", "method": {"name": "r²SCAN", "program": "dft", "known_error": "On oxides and halides in our tests, it missed measured formation enthalpies by 0.07 eV per atom and volumes by 1% on average. Its competing phases and elements may have used any of our builds. Put on one zero, their energies agreed within 0.13 meV per atom in nine of ten, but about one magnetic run in fifty ended in another state."}, "notes": ["A learned potential took the relaxation's first steps, and DFT finished it. No distortion of lower symmetry was looked for, except any that an order of spins or orbitals brings, so the crystal may be unstable against one.", "The values with spin–orbit coupling rest on a further run, with no atom moved and the spins started along c. All the others leave it out. In our tests on four compounds of Pb, formation energies lay 0.12 eV per atom below measured enthalpies on average without the coupling, and 0.03 below with it.", "The hull is built from a list of measured and predicted phases of these elements, in the same method. Most of those were relaxed by a learned potential and then loosely by DFT, which in a few left the potential's cell as it was.", "In our tests the cohesive energies of 22 transition metals missed by 0.4 eV per atom on average, and a compound carries its elements' errors in proportion.", "Without spin–orbit coupling, which lowers free atoms of Tl, Pb, Bi and Po, the cohesive energy is too high.", "A label such as Ba1 counts that element's sites, in the structure's order.", "Our list of phases has no other structure of this formula, so none was compared.", "Without a U, r²SCAN can turn an insulating oxide or halide with moments into a metal.", "r²SCAN can give a metal moments that are too large, or that the real one lacks, and can choose the wrong order."], "caution": "Some of these results are doubtful; see the notes after them.", "structure": {"cell": {"a": 6.028, "c": 7.392}, "sites": [["Ba", "1a", 0, 0, 0], ["Ba", "2d", "1/3", "2/3", 0.3347], ["Bi", "1b", 0, 0, 0.5], ["Zr", "2d", "1/3", "2/3", 0.8399], ["O", "3e", 0.5, 0, 0], ["O", "6i", 0.1718, 0.8282, 0.6746]], "relaxed_in": "r²SCAN", "before_relaxation": {"source": "a calculated one from the Alexandria database", "space_group": "P-3m1", "cell": {"a": 6.103, "c": 7.486}, "sites": [["Ba", "1a", 0, 0, 0], ["Ba", "2d", "1/3", "2/3", 0.3342], ["Bi", "1b", 0, 0, 0.5], ["Zr", "2d", "1/3", "2/3", 0.8397], ["O", "3e", 0.5, 0, 0], ["O", "6i", 0.1718, 0.8282, 0.6751]]}}, "values": {"formation_energy_eV_per_atom": -3.012, "energy_above_hull_meV_per_atom": 50, "cohesive_energy_eV_per_atom": 6.04, "band_gap_eV": 0.0, "states_at_fermi_level_per_eV_per_atom": 0.03, "unenhanced_sommerfeld_coefficient_mJ_per_K2_per_mol_of_atoms": 0.06, "density_g_per_cm3": 6.76, "volume_Å3_per_atom": 15.51, "magnetic_order": "ferromagnetic", "kind_of_order_is_decided_in_this_method": false, "net_moment_μB_per_formula_unit": 0.99, "formation_energy_with_spin_orbit_eV_per_atom": -2.979, "band_gap_with_spin_orbit_eV": 0.0, "states_at_fermi_level_with_spin_orbit_per_eV_per_atom": 0.03, "dimensions_of_bonding": 3, "is_polar": false, "nearest_neighbours_Å": {"Zr–O": 2.08, "Bi–O": 2.21, "Ba–O": 3.0}, "neighbours": {"Ba1": "12 O (6 at 3.00 and 6 at 3.01 Å) [BaO₁₂ cuboctahedron]", "Ba2": "12 O (6 at 3.02 and 6 at 3.03 Å) [BaO₁₂ cuboctahedron]", "Bi": "6 O at 2.21 Å [BiO₆ octahedron]", "Zr": "6 O (3 at 2.08 and 3 at 2.10 Å) [ZrO₆ octahedron]", "O1": "2 Zr at 2.10 Å (180° apart) and 4 Ba (2 at 3.01 and 2 at 3.03 Å)", "O2": "1 Zr at 2.08 Å, 1 Bi at 2.21 Å (Zr–O–Bi 180°) and 4 Ba (1 at 3.00, 2 at 3.02 and 1 at 3.03 Å)"}, "shortest_distances_of_other_pairs_Å": {"Ba–Zr": 3.66, "Ba–Bi": 3.69}, "lowest_mixture_of_other_formulas": [{"formula": "BaZrO3", "space_group": "Pm-3m", "share_of_atoms": 0.667, "formation_energy_eV_per_atom": -3.596, "structure_is_from": "the Materials Project"}, {"formula": "BaBiO3", "space_group": "C2/m", "share_of_atoms": 0.333, "formation_energy_eV_per_atom": -1.995, "structure_is_from": "the Materials Project"}], "energy_above_that_mixture_meV_per_atom": 50}, "notes_on_the_results": {"notes": ["The states at the Fermi level are averaged over about 0.1 eV. Its bands overlap so little that this average may be what gives it most of them, so they and the Sommerfeld coefficient are only rough.", "Through its 12 O, Ba1 shares faces with 6 Ba, 2 Bi and 6 Zr, and corners with 12 Ba. Through its 12 O, Ba2 shares faces with 6 Ba, 3 Bi and 5 Zr, and corners with 12 Ba. Through its 6 O, Bi shares faces with 8 Ba, and corners with 6 Zr. Through its 6 O, Zr shares faces with 8 Ba, and corners with 3 Bi and 3 Zr (Zr–O–Zr 180°).", "The formation energy is relative to bcc Ba, rhombohedral Bi, ω-Zr (lower in r²SCAN than its usual form) and O₂ molecules.", "The magnetic order is undecided, since a rougher run with opposed spins, which are slight within the atomic spheres, ended near or below parallel spins and wasn't followed up.", "It has no gap, as the valence and conduction bands overlap, by at least 0.04 eV.", "With spin–orbit coupling it has no gap, as the valence and conduction bands, of both spins together, overlap by at least 0.04 eV. Without it there is none, as they overlap by at least 0.04 eV. The two overlaps come from different k-points, so a change in them needn't all be the coupling's.", "By the formula's charges, its Bi has a partly filled s shell, so in the real crystal those ions may split into two valences, and have no moments. In our tests the lowest forms of BaBiO₃, SrBiO₃ and BiO₂ had two Bi sites and no moments."]}, "run_times": {"relaxation_and_ground_state": ["The learned potential PET-MAD, first guess at the structure, which DFT may not use (15 atoms): 13 s on 4 vCPUs (AMD EPYC).", "r²SCAN single point, 4 runs (15 atoms): from 10 s (36 k-points, spin-polarised) to 32 s (144 k-points, spin-polarised, light settings) on 4 vCPUs (AMD EPYC), summing to 70 s.", "r²SCAN single point, 6 runs: from 8 s (15 atoms, 448 k-points) to 20 s (30 atoms, 72 k-points, spin-polarised, light settings) on 16 vCPUs (AMD EPYC), summing to 77 s.", "r²SCAN relaxation, 2 runs (15 atoms, 144 k-points): 11 s (6 steps) and 12 s (spin-polarised, 5 steps) on 16 vCPUs (AMD EPYC).", "r²SCAN single point with band energies, 4 runs (15 atoms, 448 k-points, spin-polarised): from 13 s (bands at 6 k-points) to 52 s (bands at 397 k-points) on 16 vCPUs (AMD EPYC), summing to 1.7 min.", "r²SCAN single point with density of states (15 atoms, 100 k-points, 800-point k-mesh for the density of states, spin-polarised): 14 s on 16 vCPUs (AMD EPYC).", "r²SCAN+SOC single point with density of states (15 atoms, 100 k-points, 800-point k-mesh for the density of states): 1.7 min on 16 vCPUs (AMD EPYC).", "r²SCAN+SOC single point with band energies (15 atoms, 100 k-points, bands at 16 k-points): 39 s on 16 vCPUs (Intel Xeon).", "Together these used 1.7 vCPU-hours."]}}